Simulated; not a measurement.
{"formula": "CaAl2Br8", "space_group": "C2/m", "property": "Bader charges", "method": {"name": "r²SCAN+rVV10, with Bader's analysis of the density", "program": "our DFT code", "known_error": "In our tests on over 100 crystals, our DFT code's and VASP's mean charges of an element differed by 0.01 e in the median, and by about 0.3 e at most, in perchlorates, where our DFT code's match a calculation with all the electrons."}, "notes": ["A Bader charge is not an oxidation state: in a salt it's usually smaller, and in an alloy it also counts how the atoms share the space.", "Our own script averages the atoms' charges, and gives any maximum of the density on a bond between two like atoms of a non-metal or metalloid to those atoms.", "The remaining notes are on the crystal's structure and ground state.", "The gap of a halide in r²SCAN+rVV10 is typically 25 to 35% too narrow, by our tests."], "caution": "The crystal's structure or ground state is in some doubt; see the notes after the results.", "values": {"mean_charges_e": {"Ca": 1.57, "Al": 2.36, "Br": -0.79}, "mean_basin_volumes_Å3": {"Ca": 13.9, "Al": 5.3, "Br": 41.5}}, "structure": {"cell": {"a": 13.671, "b": 8.131, "c": 6.539, "beta": 95.88}, "sites": [["Ca", "2a", 0, 0, 0], ["Al", "4i", 0.1842, 0, 0.635], ["Br", "4i", 0.1791, 0, 0.2781], ["Br", "4i", 0.3445, 0, 0.7628], ["Br", "8j", 0.0972, 0.2257, 0.744]], "relaxed_in": "r²SCAN+rVV10", "starting_structure": "a calculated one from the Open Quantum Materials Database"}, "ground_state": {"method": "r²SCAN+rVV10", "program": "our DFT code", "energy_above_hull_meV_per_atom": 0, "magnetic_order": "none"}, "notes_on_the_results": {"notes": ["The remaining notes are on the crystal's structure and ground state.", "The crystal's relaxation moved far from the starting structure."]}, "run_times": {"this_property": ["Our DFT code, r²SCAN+rVV10 single point with Bader charges (11 atoms, 120 k-points): 9 s on 16 vCPUs (Intel Xeon)."]}}